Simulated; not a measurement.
{"formula": "RbLiCdTe2", "space_group": "I-4m2", "property": "spin–orbit splittings at the band edges", "method": {"name": "r²SCAN with spin–orbit coupling", "program": "dft", "known_error": "In our tests on 11 semiconductors with no atom heavier than tellurium, r²SCAN's split-off energies were typically 5% under the measured ones (in Carrier and Wei, arXiv:cond-mat/0403409), while its gaps are usually too narrow, and its spin splittings have had only one test against measurement (Sakano et al., arXiv:1205.3005)."}, "notes": ["The bands, and so the gap, were made self-consistent with spin–orbit coupling, with no atom moved.", "The remaining notes are on the crystal's structure and ground state.", "The gap in r²SCAN+rVV10 is typically 20 to 30% too narrow, by our tests.", "With spin–orbit coupling a gap in r²SCAN+rVV10 is usually too narrow, so it needn't be nearer the real one than the gap without."], "structure": {"cell": {"a": 4.562, "c": 15.245}, "sites": [["Rb", "2a", 0, 0, 0], ["Li", "2c", 0, 0.5, 0.25], ["Cd", "2d", 0, 0.5, 0.75], ["Te", "4e", 0, 0, 0.3618]], "relaxed_in": "r²SCAN+rVV10", "starting_structure": "a calculated one from the Alexandria database"}, "values": {"r²SCAN_gap_without_the_coupling_eV": 1.99, "r²SCAN_gap_with_the_coupling_eV": 1.78, "valence_top_at": "Γ", "conduction_bottom_at": "Γ", "valence_split_off_energy_eV": 0.8, "valence_spin_splitting_meV": 0, "valence_spin_splitting_coefficient_α_eV_Å": 0.07, "conduction_spin_splitting_meV": 0, "conduction_spin_splitting_coefficient_α_eV_Å": 0.19}, "ground_state": {"method": "r²SCAN+rVV10", "program": "dft", "energy_above_hull_meV_per_atom": 0, "magnetic_order": "none"}, "notes_on_the_results": {"notes": ["Without the coupling, the valence edge at Γ has three levels within 140 meV. With it, the second pair of levels there lies 102 meV lower than the first, and the third 855 meV lower. That fits one threefold level which the crystal field has split, with a split-off energy of 796 meV, though the levels' orbitals weren't examined.", "Without the coupling, the conduction edge isn't a threefold level that lies clear of the other bands, so it gets no split-off energy.", "Spins at the valence edge: the band's two branches lie within 1 meV of each other. Near Γ they part by 2αk, with a linear coefficient α of 0.07 eV Å across [0 0 1] and next to nothing along it. The spins turn the opposite way to k as k goes round the point, in Dresselhaus's pattern. Their component along any one axis makes up at most 50% of their squared length, with each direction of k weighted by its splitting squared. Rashba's pattern makes up 0% of the spins' squared length, with the same weights.", "Spins at the conduction edge: the band's two branches lie within 1 meV of each other. Near Γ they part by 2αk, with a linear coefficient α of 0.19 eV Å across [0 0 1] and next to nothing along it. The spins turn the opposite way to k as k goes round the point, in Dresselhaus's pattern. Their component along any one axis makes up at most 50% of their squared length, with each direction of k weighted by its splitting squared. Rashba's pattern makes up 0% of the spins' squared length, with the same weights."]}, "run_times": {"this_property": ["r²SCAN single point, 2 runs (5 atoms): 9 s (75 k-points) and 13 s (243 k-points) on 4 vCPUs (Intel Xeon).", "r²SCAN single point with band energies, 2 runs (5 atoms, 75 k-points): 12 s (bands at 13 k-points) and 15 s (bands at 54 k-points) on 4 vCPUs (Intel Xeon).", "r²SCAN+SOC single point with band energies (5 atoms, 75 k-points, with a search for the band edges over many further k-points): 15 s on 16 vCPUs (Intel Xeon).", "Together these used 7.3 vCPU-minutes."]}}